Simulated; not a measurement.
{"formula": "HoNiSb", "space_group": "F-43m", "property": "relaxed structure and ground state", "method": {"name": "r²SCAN+rVV10", "program": "our DFT code", "spin_orbit_shift_from": {"band gap": "r²SCAN+SOC in VASP"}, "in_general": "The crystal is relaxed with density functional theory in our DFT code, a plane-wave PAW code, using r²SCAN+rVV10, with spin. That is r²SCAN, a meta-GGA functional, with the nonlocal rVV10 term for dispersion forces. DFT starts from a learned potential's guess (PET-MAD or PET-OMat) where that lies near the starting structure, and from the starting structure too where the guess goes far. A few collinear magnetic orders are tried wherever a moment survives, and the relaxation keeps the starting symmetry unless such an order lowers it. All this is at 0 K, for perfectly ordered crystals, without zero-point energy, spin–orbit coupling or a Hubbard U.", "caveats": ["Holding 4f in the core leaves false steps in formation energy. Beyond La's own error against measurement, our sesquioxides in plain r²SCAN are bound too weakly by 0.4 eV for each Pr, 0.25 for Nd and 0.1 for Sm, and too strongly by up to 0.1 for Tb to Er and 0.2 for Tm.", "The steps are smaller in alloys. The energy above competing phases mostly cancels these steps. A frozen 4f shell overstates the lanthanides' contraction. In our r²SCAN tests against measured cells, insulators' volumes were typically 2% too large with Pr or Nd and 1 to 2% too small with Dy to Tm, against 0.5% too large with Y, La or Lu.", "Our PAW files hold the 4f electrons of Ho in the core, as those of a trivalent ion, so its 4f moments and levels are left out unless a method treats that shell by name."]}, "notes": ["Ho is calculated as trivalent, with its 4f electrons held in the core, so their moment and levels are left out. Its PAW file is pslibrary's, regenerated by Quantum ESPRESSO 7.5's atomic code with an added f projector that was set by agreement with VASP.", "Holding 4f in the core leaves false steps in formation energy. Beyond La's own error against measurement, our sesquioxides in plain r²SCAN are bound too weakly by 0.4 eV for each Pr, 0.25 for Nd and 0.1 for Sm, and too strongly by up to 0.1 for Tb to Er and 0.2 for Tm. Gd's and Lu's, with 4f in the valence, are 0.15 and 0.2 too weak on that scale. The steps are smaller in alloys. The energy above competing phases mostly cancels these steps. A frozen 4f shell overstates the lanthanides' contraction. In our r²SCAN tests against measured cells, insulators' volumes were typically 2% too large with Pr or Nd and 1 to 2% too small with Dy to Tm, against 0.5% too large with Y, La or Lu."], "structure": {"cell": {"a": 6.26}, "sites": [["Ho", "4a", 0, 0, 0], ["Ni", "4c", 0.25, 0.25, 0.25], ["Sb", "4b", 0.5, 0.5, 0.5]], "relaxed_in": "r²SCAN+rVV10", "starting_structure": "a measured one from the Crystallography Open Database", "before_relaxation": {"space_group": "F-43m", "cell": {"a": 6.29}, "sites": [["Ho", "4a", 0, 0, 0], ["Ni", "4c", 0.25, 0.25, 0.25], ["Sb", "4b", 0.5, 0.5, 0.5]]}}, "values": {"volume_Å3_per_atom": 20.44, "density_g_per_cm3": 9.35, "band_gap_eV": 0.4, "least_direct_gap_eV": 1.34, "band_gap_with_spin_orbit_eV": 0.38, "magnetic_order_without_4f_moments": "none"}, "measured": ["Measured at an unlisted temperature: a = 6.290 Å (Proc. Rare Earth Res. Conf., 11th 2, 642, 1974; COD 1537832). The relaxed volume is 1.4% smaller."], "notes_on_the_results": {"notes": ["Relaxed HoNiSb: space group F-43m, 3 atoms in the primitive cell, 20.44 Å³ per atom, 9.35 g/cm³", "Neighbours: Ho has 4 Ni at 2.71 Å and 6 Sb at 3.13 Å. Ni has 4 Sb at 2.71 Å and 4 Ho at 2.71 Å. Sb has 4 Ni at 2.71 Å and 6 Ho at 3.13 Å.", "Formation energy: −1.031 eV per atom, from hcp Ho (space group P6_3/mmc), ferromagnetic fcc Ni (space group Fm-3m) and rhombohedral Sb (space group R-3m).", "Magnetism: no moments survive from a start with parallel spins. Ho's 4f moment is left out, since its 4f electrons are held in the core.", "Band gap (r²SCAN+rVV10): 0.40 eV, indirect, from Γ to X. The least direct gap is 1.34 eV, at a point near k = (0.17, 0.06, 0). Here k is in the reciprocal axes of the conventional cell.", "Band gap in VASP's r²SCAN, with spin–orbit coupling: 0.40 eV, against 0.41 eV without it. The same change would take the gap in our DFT code's r²SCAN+rVV10 to 0.38 eV, and its least direct gap to 1.27.", "In VASP's r²SCAN the coupling raises the formation energy by 0.004 eV per atom, which would take the value in our DFT code's r²SCAN+rVV10 to −1.027."]}, "run_times": {"this_calculation": ["The learned potential PET-OMat, first guess at the structure, which DFT may not use (3 atoms): 7 s on 4 vCPUs (Intel Xeon).", "Our DFT code, r²SCAN+rVV10 single point, 3 runs (3 atoms): from 8 s (9×9×9 k-mesh) to 14 s (5×5×5 k-mesh, spin-polarised) on 4 vCPUs (Intel Xeon), summing to 33 s.", "Our DFT code, r²SCAN+rVV10 relaxation (3 atoms, 7×7×7 k-mesh, 5 steps): 24 s on 4 vCPUs (Intel Xeon).", "Our DFT code, r²SCAN+rVV10 single point with band energies, 3 runs (3 atoms, 7×7×7 k-mesh): from 6 s (bands at 11 k-points) to 10 s (bands at 73 k-points) on 4 vCPUs (Intel Xeon), summing to 24 s."]}}